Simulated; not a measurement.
{"step": "MoO(CH2CHCH2)* → MoO* + CH2CHCH2*", "face": "Mo(321)", "about": "Part of a network of reactions for the thermal atomic layer deposition of Mo on itself. The slab was cut from the crystal at rev-vdW-DF2's lattice (a = 3.149 Å), and is 8.2 Å thick, with its lowest 45% of atoms held. It has narrow (110) terraces, between close-packed steps. In rev-vdW-DF2's tests of this slab with Cl, CO and an adatom, a finer k-mesh than the energies' moved an energy of adsorption by up to 0.02 eV (0.9%), a wider cell (where the site was the same) by 0.010 eV (0.5%), and more held layers by 0.007 eV (0.4%), where the percentages are of those energies' mean size.", "method": "Plane-wave PAW DFT in our DFT code. rev-vdW-DF2 made the structures and vibrations, from starts that learned potentials proposed, and r²SCAN+rVV10, optB88-vdW and RPBE are single points on those structures. optB88-vdW is close kin to rev-vdW-DF2, so their agreement shows little, and RPBE has no dispersion, so it binds large fragments too weakly. A star marks what is adsorbed. Each fragment is alone in its cell on a clean face, where a film that grows is crowded and rough. Energies are electronic, with no zero-point energy unless they say so. The slab is Mo66, with its lowest 30 atoms held, in a cell of 1.11 nm² by 25 Å, with a dipole correction. Its k-mesh is 2×2 shifted for structures and 3×3 for energies, which are extrapolated from a Gaussian smearing of 0.2 eV. Each energy had a search for lower electronic states. rev-vdW-DF2's also tested for a magnet, and the other methods have spin only where it found one. Wavenumbers are with the slab held still, so by the reduced mass the stretch of a bond to one of its atoms is too low, by up to about half where that atom is much the lighter. Reactants and products are each at their lowest found, and apart, from runs that aren't among those timed here. Atoms count as bonded within 1.22 times the sum of their covalent radii plus 0.1 Å, and hollows of different stacking aren't told apart.", "search": "The learned potential PET-MAD began 32 scans, and refined the lowest, which it also tried at 24 other places. Another learned potential climbed from 32 copies of the lowest tops. DFT tried 1 of the lowest paths, and a lower one may exist. Moves between sites and conformers are taken to be faster than the step. One calculator jumped between all these structures, which is the likely cause of any warning on its trajectory's energy.", "known_errors": ["Against 15 barriers of small molecules on Ru, Rh, Ir and NiAl, derived from measurements (three are those of functionals that match molecular beams, one of them RPBE), the mean absolute error was 0.41 eV (46% of the mean size) in rev-vdW-DF2, 0.50 (55%) in r²SCAN+rVV10, 0.35 (39%) in optB88-vdW and 0.16 (18%) in RPBE. On average rev-vdW-DF2 put the 7 from the gas 0.56 eV (77%) too low, the 5 splittings on the surface 0.29 eV (31%) too low and the 3 recombinations 0.28 eV (22%) too high. In rev-vdW-DF2, 29 differences between them of over 0.2 eV (0.87 on average) were 58% off, and 86% had the right sign. So rev-vdW-DF2 missed our pass mark (0.2 eV and 25%, with differences under 50% off and 85% right in sign). RPBE met it. Trends between faces are barely tested. No measured case had a halogen, a precursor or a large ligand, or was on Mo or a silicide.", "In all 26 whole reactions that were checked against tabulated enthalpies (of metal halides, carbonyls and RuO₄), all four methods put the way from the gaseous precursor to the film too far uphill, by a mean 1.6 to 1.9 eV a molecule (47% to 57% of the mean size). Their spread doesn't show this error, and how it's shared among the steps is unknown.", "A random 162 steps were searched again on PET-MAD alone, about three times as hard and from another seed. In rev-vdW-DF2 its top was over 0.1 eV lower (about 14% of a typical barrier) in 24, and that much higher in 11. Only 10 of the lower ones were converged saddles that lead to the products, and those were at most 0.5 eV lower.", "As a test of the program alone, VASP made r²SCAN+rVV10 single points on the same structures for 1099 steps of smaller fragments without spin. Its barriers differed from our DFT code's by a mean 0.004 eV (0.6% of their mean size), and by at most 0.03."], "outcome": "The top is a saddle that was converged on DFT's forces, with a negative curvature along its mode. DFT relaxations from its two sides gave the structures before and after it. Those could stop at 0.05 eV/Å, so either may be a shelf and no true minimum.", "top_above_the_reactants_eV": {"rev-vdW-DF2": 0.47, "r²SCAN+rVV10": 0.52, "optB88-vdW": 0.5, "RPBE": 0.56, "range": "0.09 eV, 18% of their mean size (0.05 eV without RPBE)"}, "reaction_energy_eV": {"rev-vdW-DF2": -0.36, "r²SCAN+rVV10": -0.38, "optB88-vdW": -0.42, "RPBE": -0.53, "range": "0.17 eV, 40% of their mean size (0.06 eV without RPBE)", "signs": "agree"}, "rates": {"about": "By transition-state theory, at kT/h over the highest in free energy of the top and the two sides, with no tunnelling, diffusion or count of equivalent paths. Where two fragments meet, a constant is per site, and is to be multiplied by both coverages. The adsorbate's atoms vibrate harmonically on a rigid slab, with imaginary modes and those under 50 cm⁻¹ raised to that, which understates the entropy of what is loosely bound.", "°C": [200, 300, 400], "forward": {"rev-vdW-DF2_zero_point_change_to_the_top_eV": -0.05, "rev-vdW-DF2_prefactor_over_the_top_at_300_°C_per_s": "7.0e+12", "log10_rate_constant_per_s": {"rev-vdW-DF2": [8.3, 9.2, 9.7], "r²SCAN+rVV10": [7.8, 8.7, 9.4], "optB88-vdW": [8.1, 8.9, 9.6], "RPBE": [7.3, 8.3, 9.1], "range": [1.0, 0.9, 0.6], "range_without_RPBE": [0.5, 0.5, 0.3]}}, "backward": {"rev-vdW-DF2_zero_point_change_to_the_top_eV": -0.09, "rev-vdW-DF2_prefactor_over_the_top_at_300_°C_per_s": "2.5e+12", "log10_rate_constant_per_s": {"rev-vdW-DF2": [4.4, 5.8, 6.8], "r²SCAN+rVV10": [3.7, 5.3, 6.3], "optB88-vdW": [3.5, 5.1, 6.2], "RPBE": [1.6, 3.5, 4.9], "range": [2.8, 2.3, 1.9], "range_without_RPBE": [0.9, 0.7, 0.6]}}}, "in_rev-vdW-DF2": {"apart": {"MoO(CH2CHCH2)*": "Mo to 6 Mo; C to 1 Mo (×2); C to 3 Mo; H to 1 Mo; O to 2 Mo", "MoO*": "Mo to 6 Mo; O to 2 Mo", "CH2CHCH2*": "C to 2 Mo (×2); C to 1 Mo"}, "along_the_path": {"before": {"eV_against_the_top_on_the_structures_mesh": -0.38, "parting_Mo1–C7_Å": 2.31, "bonded": "Mo to 6 Mo; C to 1 Mo (×2); C to 3 Mo; H to 1 Mo; O to 2 Mo"}, "top": {"eV_against_the_top_on_the_structures_mesh": 0.0, "parting_Mo1–C7_Å": 3.21, "bonded": "Mo to 6 Mo; C to 2 Mo (×2); C to 3 Mo; O to 2 Mo"}, "after": {"eV_against_the_top_on_the_structures_mesh": -0.71, "parting_Mo1–C7_Å": 4.98, "bonded": "Mo to 6 Mo; C to 2 Mo (×2); C to 1 Mo; O to 2 Mo"}}, "at_the_top": {"bonds_to_the_slab_Å": {"Mo1–Mo(s)": [2.38, 2.62, 2.74, 2.92, 2.99, 3.03], "C2–Mo(s)": [2.23, 2.54], "C5–Mo(s)": [2.23, 2.49], "C7–Mo(s)": [2.4, 2.63, 2.69], "O10–Mo(s)": [2.06, 2.06]}, "own_bonds_Å": {"C2–C5": 1.47, "C5–C7": 1.5, "Mo1–O10": 2.04}, "bader_charge_e": -1.68, "bader_charges_e": {"Mo1": 0.33, "C2": -0.33, "C5": -0.28, "C7": -0.36, "O10": -1.1}, "work_function_eV": {"clean": 4.45, "with_it": 4.14}, "d_band_centre_of_the_bonded_atoms_when_clean_eV": -0.19, "largest_move_of_a_slab_atom_Å": 0.19, "wavenumbers_cm-1": "222i 108 128 152 184 198 269 287 308 361 370 412 463 499 608 791 869 890 928 965 1072 1131 1235 1302 1355 2711 2748 2832 2856 2986", "structure_Å": "Mo1 0.00 0.00 0.71; C2 5.40 0.08 1.98; H3 5.92 -0.87 2.22; H4 5.59 0.84 2.75; C5 4.03 -0.11 1.49; H6 3.66 -1.17 1.44; C7 2.95 0.92 1.59; H8 2.02 0.53 2.08; H9 3.23 1.80 2.20; O10 -1.45 -1.19 1.50; Mo(s) -0.85 0.15 -1.51; Mo(s) 1.20 -1.74 -1.41; Mo(s) 0.10 2.57 -0.68; Mo(s) 2.13 0.71 -0.66; Mo(s) -2.92 -0.62 0.17; Mo(s) -0.82 -2.54 0.08; Mo(s) 5.14 1.18 0.07; Mo(s) 4.18 -1.21 -0.73; Mo(s) 3.07 3.05 0.05"}}, "run_times": ["a search for a fragment's poses with the learned potential PET-MAD (76 atoms): 1,374 s on 16 vCPUs (Intel Xeon).", "a search for a step's saddles with the learned potential PET-MAD (76 atoms): 891 s on 16 vCPUs (AMD EPYC).", "rev-vdW-DF2 search for a saddle and its ends in our DFT code, with the learned potential PET-MAD choosing the steps (76 atoms): 837 s on 16 vCPUs (Intel Xeon).", "rev-vdW-DF2 relaxation of a slab in our DFT code (66 atoms): 29 s on 16 vCPUs (AMD EPYC).", "rev-vdW-DF2 single point on a slab in our DFT code, with a search for lower electronic states, 3 runs (66 to 76 atoms): 16 to 343 s each on 16 vCPUs (AMD EPYC).", "r²SCAN+rVV10 single point on a slab in our DFT code, with a search for lower electronic states, 2 runs (66 to 76 atoms): 117 to 227 s each on 16 vCPUs (AMD EPYC).", "optB88-vdW single point on a slab in our DFT code, with a search for lower electronic states, 2 runs (66 to 76 atoms): 36 to 179 s each on 16 vCPUs (AMD EPYC, Intel Xeon).", "RPBE single point on a slab in our DFT code, with a search for lower electronic states, 2 runs (66 to 76 atoms): 34 to 52 s each on 16 vCPUs (AMD EPYC).", "searches for saddles and their ends with a learned potential, and not DFT (76 atoms): 10 s on one shared H100.", "rev-vdW-DF2 force constants of an adsorbate by finite differences in our DFT code, 2 runs (76 atoms): 466 to 1,406 s each on 16 vCPUs (AMD EPYC, Intel Xeon)."]}